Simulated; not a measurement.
{"formula": "Y8BTe3Se3", "space_group": "R-3m", "property": "Bader charges", "method": {"name": "r²SCAN+rVV10, with Bader's analysis of the density", "program": "our DFT code", "known_error": "In our tests on over 100 crystals, our DFT code's and VASP's mean charges of an element differed by 0.01 e in the median, and by about 0.3 e at most, in perchlorates, where our DFT code's match a calculation with all the electrons."}, "notes": ["Sites are numbered by element in the order of the structure's list, and are given only where an element's atoms differ by 0.05 e or more.", "A Bader charge is not an oxidation state: in a salt it's usually smaller, and in an alloy it also counts how the atoms share the space.", "Our own script averages the atoms' charges, and gives any maximum of the density on a bond between two like atoms of a non-metal or metalloid to those atoms.", "Electrons between the atoms, as in an electride, count as an atom's unless the density has a maximum there.", "The values leave out spin–orbit coupling."], "values": {"mean_charges_e": {"Y": 1.58, "B": -2.62, "Te": -1.57, "Se": -1.77}, "charges_of_unlike_sites_e": {"Y1": 1.7, "Y2": 1.54}, "mean_basin_volumes_Å3": {"Y": 19.4, "B": 26.2, "Te": 42.3, "Se": 34.0}}, "structure": {"cell": {"a": 8.212, "c": 21.075}, "sites": [["Y", "6c", 0, 0, 0.261], ["Y", "18h", 0.1513, 0.8487, 0.0683], ["B", "3a", 0, 0, 0], ["Te", "9d", 0.5, 0, 0.5], ["Se", "9e", 0.5, 0, 0]], "relaxed_in": "r²SCAN+rVV10", "starting_structure": "a calculated one from the Alexandria database"}, "ground_state": {"method": "r²SCAN+rVV10", "program": "our DFT code", "energy_above_hull_meV_per_atom": 79, "magnetic_order": "none"}, "run_times": {"this_property": ["Our DFT code, r²SCAN+rVV10 single point with Bader charges (15 atoms, 6×6×6 k-mesh): 14 s on 16 vCPUs (AMD EPYC)."]}}